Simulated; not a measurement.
{"formula": "Zr5Sn3", "space_group": "P6_3/mcm", "property": "relaxed structure and ground state", "method": {"name": "vdW-DF2", "program": "VASP 6.6.1", "in_general": "The crystal is relaxed with density functional theory in VASP, a plane-wave PAW code, using vdW-DF2, a nonlocal van der Waals functional, with spin. DFT starts from a learned potential's guess (PET-MAD or PET-OMat) where that lies near the starting structure, and from the starting structure too where the guess goes far. A few collinear magnetic orders are tried wherever a moment survives, and the relaxation keeps the starting symmetry unless such an order lowers it. All this is at 0 K, for perfectly ordered crystals, without zero-point energy, spin–orbit coupling or a Hubbard U. VASP gives the energies, forces and stresses, and our own optimiser moves the atoms and the cell, with the stress corrected for the finite cutoff."}, "values": {"volume_Å3_per_atom": 24.33, "density_g_per_cm3": 6.93, "formation_energy_eV_per_atom": -0.325, "band_gap_eV": 0.0, "magnetic_order": "none"}, "structure": {"cell": {"a": 8.708, "c": 5.929}, "sites": [["Zr", "4d", "1/3", "2/3", 0], ["Zr", "6g", 0.2463, 0, 0.25], ["Sn", "6g", 0.6098, 0, 0.25]], "relaxed_in": "vdW-DF2", "starting_structure": "a calculated one from the Materials Project", "before_relaxation": {"space_group": "P6_3/mcm", "cell": {"a": 8.524, "c": 5.798}, "sites": [["Zr", "4d", "1/3", "2/3", 0], ["Zr", "6g", 0.2493, 0, 0.25], ["Sn", "6g", 0.6092, 0, 0.25]]}}, "notes_on_the_results": {"notes": ["Relaxed Zr₅Sn₃: space group P6_3/mcm, 16 atoms in the primitive cell, 24.33 Å³ per atom, 6.93 g/cm³", "Neighbours: Zr1 has 8 Zr (2 at 2.96 and 6 at 3.66 Å) and 6 Sn at 3.07 Å. Zr2 has 5 Sn (2 at 2.98, 1 at 3.17 and 2 at 3.22 Å) and 10 Zr (8 at 3.66 and 2 at 3.72 Å). Sn has 9 Zr at 2.98 to 3.22 Å and 2 Sn at 3.53 Å.", "Formation energy: −0.325 eV per atom, from hcp Zr (space group P6_3/mmc) and grey Sn (space group Fd-3m).", "Magnetism: no moments. No lower state came from starting with parallel spins. The first, coarse run had moments, which died in the relaxation.", "Band gap (vdW-DF2): none, so it is a metal. The density of states at the Fermi level, averaged over about 0.1 eV, is 0.68 per eV per atom."]}, "run_times": {"this_calculation": ["VASP, vdW-DF2 single point, 4 runs (16 atoms): from 1.9 min (3×3×3 k-mesh, spin-polarised, light settings) to 2.9 min (175 k-points) on 32 vCPUs, summing to 9.9 min.", "The learned potential PET-OMat, finite-difference Hessian to precondition DFT's relaxation, 3 runs (16 atoms): 12 to 15 s each on 4 vCPUs, summing to 39 s.", "VASP, vdW-DF2 relaxation, 3 runs (16 atoms): from 8.1 min (175 k-points, 3 steps) to 27 min (80 k-points, spin-polarised, 4 steps) on 32 vCPUs, summing to 46 min.", "VASP, vdW-DF2 single point with band energies (16 atoms, 175 k-points, bands at 47 k-points): 7.6 min on 32 vCPUs (Intel Xeon).", "Together these used 34 vCPU-hours."]}}